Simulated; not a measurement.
{"formula": "AgTeO4", "space_group": "Pca2_1", "property": "electric field gradients and quadrupole couplings", "method": {"name": "r²SCAN", "program": "dft", "known_error": "In our tests on 74 crystals, none a known magnet or with a U, 83 quadrupole couplings lay typically 10% from the measured ones, but small ones can be far off, and in four salts with nearly degenerate d orbitals Fe's Mössbauer splittings were mostly 1.6 to 3 times too large."}, "notes": ["The gradients are for atoms at rest. Vzz is the tensor's principal value of largest size. A coupling is the size of eQVzz/h, for the isotope's tabulated quadrupole moment Q (Stone, IAEA, INDC(NDS)-0833, 2021). A site's number counts its element's sites in the structure's order.", "Spin–orbit coupling is left out, which can move the gradients at and beside Te. In our tests it moved some heavy elements' by next to nothing, and Bi's in Bi₂Se₃ by over half.", "The gradients are those of the magnetic state, whose order, uneven filling of the orbitals or slight distortion can give a site a gradient or an asymmetry that the structure's symmetry forbids. Where it makes a site's atoms differ, the largest is given. An NQR line leaves out the hyperfine field of that order, which would split it.", "The remaining notes are on the crystal's structure and ground state.", "r²SCAN can choose the wrong magnetic order, or give one to a crystal that really has none."], "caution": "Some of these results are doubtful; see the notes after them.", "structure": {"cell": {"a": 5.428, "b": 4.854, "c": 11.11}, "sites": [["Ag", "4a", 0.2282, 0.2458, 0], ["Te", "4a", 0.0889, 0.7508, 0.2442], ["O", "4a", 0.0513, 0.6088, 0.0851], ["O", "4a", 0.091, 0.8886, 0.4041], ["O", "4a", 0.1219, 0.9471, 0.6869], ["O", "4a", 0.2104, 0.4443, 0.7963]], "relaxed_in": "r²SCAN", "starting_structure": "a guess, made by putting other elements into another crystal's structure, and relaxing or resizing it with learned potentials"}, "values": {"sites": {"Ag": {"Vzz_1e21_V_per_m2": -8.09, "asymmetry": 0.78}, "Te": {"Vzz_1e21_V_per_m2": -17.6, "asymmetry": 0.21}, "O1": {"Vzz_1e21_V_per_m2": -14.8, "asymmetry": 0.62, "Vzz_axis": "at 87° to its shortest bond (to Te)", "isotope": "17O", "quadrupole_coupling_size_MHz": 9.15, "highest_NQR_line_MHz": 2.58}, "O2": {"Vzz_1e21_V_per_m2": -14.3, "asymmetry": 0.83, "Vzz_axis": "at 88° to its shortest bond (to Te)", "isotope": "17O", "quadrupole_coupling_size_MHz": 8.87, "highest_NQR_line_MHz": 2.41}, "O3": {"Vzz_1e21_V_per_m2": 14.2, "asymmetry": 0.49, "Vzz_axis": "at 18° to its shortest bond (to Te)", "isotope": "17O", "quadrupole_coupling_size_MHz": 8.8, "highest_NQR_line_MHz": 2.53}, "O4": {"Vzz_1e21_V_per_m2": 14.4, "asymmetry": 0.58, "Vzz_axis": "at 18° to its shortest bond (to Te)", "isotope": "17O", "quadrupole_coupling_size_MHz": 8.93, "highest_NQR_line_MHz": 2.53}}}, "ground_state": {"method": "r²SCAN", "program": "dft", "energy_above_hull_meV_per_atom": 15, "magnetic_order": "antiferromagnetic"}, "notes_on_the_results": {"notes": ["By Löwdin's projections, O1's p orbital along the axis of Vzz holds 1.90 electrons, and the two across it 1.55 each on average; O2's p orbital along the axis of Vzz holds 1.89 electrons, and the two across it 1.56 each on average; O4's p orbital along the axis of Vzz holds 1.45 electrons, and the two across it 1.83 each on average. These counts move charge from anions to cations, so they compare only between sites with like neighbours, and to about 0.03 electron. In our tests such counts followed large changes of a gradient, but not always those of about 10%.", "Where the asymmetry is near 1, Vzz's sign and axis say little.", "The remaining notes are on the crystal's structure and ground state.", "The crystal's relaxation began in space group P2_1/c with 24 atoms in the primitive cell, and didn't keep that symmetry.", "The crystal lies 15 meV per atom above another structure of this formula, one built by analogy with a form of AgNpO₄, in space group P2_1/c.", "Without a U, the gap in r²SCAN of a compound with moments on an open d shell can be several times too narrow."]}, "run_times": {"this_property": ["r²SCAN single point with electric field gradients (48 atoms, 64 k-points, spin-polarised): 3.8 min on 16 vCPUs (AMD EPYC).", "r²SCAN single point (48 atoms, 64 k-points, spin-polarised): 4.6 min on 16 vCPUs (AMD EPYC).", "Together these used 2.2 vCPU-hours."]}}